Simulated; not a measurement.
{"formula": "Ba4LaNb3O12", "space_group": "Fmm2", "property": "magnetic ground state among collinear orders", "method": {"name": "r²SCAN", "program": "dft", "known_error": "On oxides and halides that come out as metals without a U in our tests, it told rightly whether a magnet has a net moment or is an antiferromagnet in 25 of 44, and gave moments to 32 of 38 that have no magnetic order. Its competing phases and elements may have used any of our builds. Put on one zero, their energies agreed within 0.13 meV per atom in nine of ten, but about one magnetic run in fifty ended in another state."}, "notes": ["The moments are spins alone, and a site's is that within a sphere whose radius is about 0.4 of its atom's shortest bond. That holds only a third to three quarters of a 4d or 5d ion's spin.", "A label such as Nb1 counts that element's sites, in the structure's order.", "Without a U, r²SCAN can turn an insulating oxide or halide with moments into a metal.", "r²SCAN can give a metal moments that are too large, or that the real one lacks, and can choose the wrong order."], "caution": "Some of these results are doubtful; see the notes after them.", "structure": {"cell": {"a": 8.377, "b": 12.034, "c": 12.065}, "sites": [["Ba", "8b", 0.25, 0.25, 0], ["Ba", "8d", 0.2487, 0, 0.2449], ["La", "4a", 0, 0, 0.9978], ["Nb", "4a", 0, 0, 0.4933], ["Nb", "8c", 0, 0.2491, 0.7479], ["O", "8b", 0.25, 0.25, 0.2505], ["O", "8c", 0, 0.1231, 0.3747], ["O", "8c", 0, 0.1305, 0.1394], ["O", "8c", 0, 0.133, 0.6298], ["O", "8c", 0, 0.1407, 0.8694], ["O", "8d", 0.227, 0, 0.5166]], "relaxed_in": "r²SCAN", "starting_structure": "a calculated one from the Alexandria database"}, "values": {"magnetic_order": "antiferromagnetic", "kind_of_order_is_decided_in_this_method": true, "net_moment_μB_per_formula_unit": 0.0, "site_moments_μB": {"Nb1": [0.33, -0.33], "Nb2": [0.15, -0.15]}, "list_of_orders_from_another_structure_or_filling": [{"order": "parallel spins", "energy_meV_per_magnetic_atom": 0}, {"order": "spins opposed in none of the Nb–Nb pairs at 4.23 Å and half at 5.99 Å (0.2 μB on only 2/3 of the Nb)", "energy_meV_per_magnetic_atom": 19.8}, {"order": "spins opposed in 1/3 of the Nb–Nb pairs at 4.23 Å and 2/3 at 5.99 Å", "energy_meV_per_magnetic_atom": 34}, {"order": "no moments", "energy_meV_per_magnetic_atom": 74}]}, "ground_state": {"method": "r²SCAN", "program": "dft", "energy_above_hull_meV_per_atom": 71}, "notes_on_the_results": {"notes": ["By their coarse meshes of k-points, the list's energies can be several meV off.", "The runs in the list of orders had another structure, spin state or filling of the orbitals than the ground state, so their energies don't measure the coupling of its spins.", "The crystal's relaxation began in space group Im-3m with 20 atoms in the primitive cell, and didn't keep that symmetry.", "Spins are opposed in half of the Nb1–Nb1 pairs at 7.34 Å and in none at 8.38 Å. The spins form alternating (001) layers, 6.0 Å apart. In the usual cubic axes of the undistorted crystal, they are (110) layers. The pairs that O bridges at over 140° are Nb–O–Nb at 4.19 Å (178°) and 4.23 Å (179°), all parallel; and Nb–O–Nb at 4.29 Å (180°), all opposed.", "This is the lowest state found from 14 collinear starts. The list's distances and energies, per magnetic atom, are from rougher runs with fewer k-points, on the structure to which parallel spins first relaxed. The order that ends lowest has 1/3 at 4.23 Å and half at 5.99 Å opposed. With the two compared states relaxed and with the full k-points, this state lies 9.7 meV per magnetic atom below parallel spins. The atoms that count as magnetic here are 1/3 of the Nb.", "Parallel spins gain 59 meV per magnetic atom on leaving the crystal's symmetry, under which the electrons share a degenerate level's orbitals equally. That comes from filling some of those orbitals rather than others, together with the distortion, and mostly from the filling if the atoms hardly move. The comparison of the orders allows for it.", "The ground state's Fermi level lies about 0.5 eV above a gap of about 3.0 eV, with 4 electrons between them for every 40 atoms."]}}